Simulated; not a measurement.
{"formula": "Ca4Cu3In", "space_group": "Pmm2", "property": "electric field gradients and quadrupole couplings", "method": {"name": "r²SCAN", "program": "dft", "known_error": "In our tests on 74 crystals, 83 quadrupole couplings of various elements lay typically 10% from the measured ones, and within 25% four times in five, though small ones can be far off."}, "notes": ["The gradients are for atoms at rest. Vzz is the tensor's principal value of largest size. A coupling is the size of eQVzz/h, for the isotope's tabulated quadrupole moment Q (Stone, IAEA, INDC(NDS)-0833, 2021). A site's number counts its element's sites in the structure's order.", "Spin–orbit coupling is left out, which can move the gradients at and beside In. In our tests it moved some heavy elements' by next to nothing, and Bi's in Bi₂Se₃ by over half."], "caution": "Some of these results are doubtful; see the notes after them.", "structure": {"cell": {"a": 4.173, "b": 4.359, "c": 11.207}, "sites": [["Ca", "1a", 0, 0, 0], ["Ca", "1b", 0, 0.5, 0.3123], ["Ca", "1c", 0.5, 0, 0.5173], ["Ca", "1d", 0.5, 0.5, 0.7861], ["Cu", "1a", 0, 0, 0.7058], ["Cu", "1b", 0, 0.5, 0.5993], ["Cu", "1c", 0.5, 0, 0.2284], ["In", "1d", 0.5, 0.5, 0.0911]], "relaxed_in": "r²SCAN", "starting_structure": "a calculated one from the Alexandria database"}, "values": {"sites": {"Ca1": {"Vzz_1e21_V_per_m2": 1.04, "asymmetry": 0.03, "isotope": "43Ca", "quadrupole_coupling_size_MHz": 1.02, "highest_NQR_line_MHz": 0.219}, "Ca2": {"Vzz_1e21_V_per_m2": -0.36, "asymmetry": 0.09, "isotope": "43Ca", "quadrupole_coupling_size_MHz": 0.354, "highest_NQR_line_MHz": 0.076}, "Ca3": {"Vzz_1e21_V_per_m2": -1.11, "asymmetry": 0.6, "isotope": "43Ca", "quadrupole_coupling_size_MHz": 1.09, "highest_NQR_line_MHz": 0.225}, "Ca4": {"Vzz_1e21_V_per_m2": 0.59, "asymmetry": 0.77, "isotope": "43Ca", "quadrupole_coupling_size_MHz": 0.585, "highest_NQR_line_MHz": 0.117}, "Cu1": {"Vzz_1e21_V_per_m2": -3.37, "asymmetry": 0.88, "Vzz_axis": "along b", "isotope": "63Cu", "quadrupole_coupling_size_MHz": 17.9, "highest_NQR_line_MHz": 10.1}, "Cu2": {"Vzz_1e21_V_per_m2": -3.45, "asymmetry": 0.77, "Vzz_axis": "along b", "isotope": "63Cu", "quadrupole_coupling_size_MHz": 18.4, "highest_NQR_line_MHz": 10.0}, "Cu3": {"Vzz_1e21_V_per_m2": 3.37, "asymmetry": 0.39, "Vzz_axis": "along a", "isotope": "63Cu", "quadrupole_coupling_size_MHz": 17.9, "highest_NQR_line_MHz": 9.17}, "In": {"Vzz_1e21_V_per_m2": 8.79, "asymmetry": 0.51, "isotope": "115In", "quadrupole_coupling_size_MHz": 164, "highest_NQR_line_MHz": 26.8}}}, "ground_state": {"method": "r²SCAN", "program": "dft", "energy_above_hull_meV_per_atom": 77, "magnetic_order": "none"}, "notes_on_the_results": {"notes": ["By Löwdin's projections, Cu1's d orbitals hold 9.79 electrons, and dxy + dx²−y² − (dxz + dyz)/2 − dz² is +0.01, with z along the axis of Vzz; Cu2's d orbitals hold 9.79 electrons, and dxy + dx²−y² − (dxz + dyz)/2 − dz² is +0.01, with z along the axis of Vzz; Cu3's d orbitals hold 9.78 electrons, and dxy + dx²−y² − (dxz + dyz)/2 − dz² is −0.03, with z along the axis of Vzz. These counts move charge from anions to cations, so they compare only between sites with like neighbours, and to about 0.03 electron. A positive imbalance makes Vzz more positive, but uneven p orbitals, which aren't counted, often outweigh it.", "At Ca1, Ca2, Ca3, Ca4 and In, a coarser mesh of k-points may change the gradient by up to a quarter, or by 0.04 × 10²¹ V/m² where it is small.", "Where the asymmetry is near 1, Vzz's sign and axis say little."]}, "run_times": {"this_property": ["r²SCAN single point with electric field gradients, 2 runs (8 atoms): 29 s (880 k-points) and 41 s (1,960 k-points) on 16 vCPUs.", "r²SCAN single point (8 atoms, 432 k-points): 46 s on 4 vCPUs (AMD EPYC).", "Together these used 22 vCPU-minutes."]}}